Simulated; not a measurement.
{"formula": "Mg2ZnSe2S", "space_group": "Cmc2_1", "property": "point defect", "of": {"defect": "Ni on Mg's site"}, "method": {"name": "HSE06 supercell at one k-point, with the atoms held where r²SCAN left them after a search in PBEsol, and corrected for its size", "program": "VASP 6.6.1, with our DFT code for the band gap and the permittivities, and pydefect 0.10.1 for the correction", "known_error": "Twelve levels of V to Ni in five semiconductors, none an oxide or halide, lay 0.2 eV too near the valence band on average and up to 0.75."}, "notes": ["Charges from +4 to −2 were calculated, in a supercell of 48 atoms whose images lie 9.6 Å apart. There, at one mean-value k-point, away from Γ, VASP relaxed 34 defect structures with PBEsol, and then, with r²SCAN, the best at each charge that the defect held. A relaxation stops, often at its first step in the second functional, once it is predicted to gain under 4 meV more in the first or 8 meV in the second, and that gain is counted. One that runs out of steps may have up to 50 meV left. The size correction (after Kumagai and Oba) uses a static permittivity of 7.2 to 7.8 by axis.", "VASP then ran HSE06 on four of the defect's structures and on the perfect cell, with the atoms held. Those are the states that were stable in r²SCAN or might become so, with any other spin that lay lowest in PBEsol but that neither of the two could hold, and the hybrid hasn't tested any other charge. The valence-band top is the perfect cell's highest level, moved by r²SCAN's step from its k-point to the true top, and the gap of 3.5 eV is HSE06's by our DFT code.", "Where Ni has a partly filled d or f shell, its levels are less sure, since its structures and spins come from semilocal functionals, and a hybrid too can misplace such a shell.", "An electron that might trap itself beside it wasn't sought. Only the nearest neighbours are listed, so longer bonds may be left out.", "The remaining notes are on the crystal's structure and ground state.", "The gap in r²SCAN is typically 20 to 30% too narrow, by our tests."], "caution": "Some of these results are doubtful; see the notes after them.", "structure": {"cell": {"a": 12.335, "b": 7.063, "c": 6.575}, "sites": [["Mg", "8b", 0.1598, 0.1744, 0], ["Zn", "4a", 0, 0.3483, 0.4813], ["Se", "8b", 0.1596, 0.1752, 0.6086], ["S", "4a", 0, 0.3472, 0.1233]], "relaxed_in": "r²SCAN", "starting_structure": "a calculated one from the Alexandria database"}, "values": {"host_band_gap_eV": 3.53, "stable_charges": [1, 0, -1], "transition_levels": [{"charges": "+1/0", "above_valence_band_eV": 0.01, "below_conduction_band_eV": 3.52}, {"charges": "0/-1", "above_valence_band_eV": 2.51, "below_conduction_band_eV": 1.02}]}, "ground_state": {"method": "r²SCAN", "program": "our DFT code", "energy_above_hull_meV_per_atom": 30, "magnetic_order": "none"}, "notes_on_the_results": {"notes": ["As the Fermi level rises through the gap, the defect's charge goes from +1 to 0, then −1. (+1/0) lies 0.01 eV above the valence-band top and 3.52 eV below the conduction-band bottom. (0/−1) lies 2.51 eV above the valence-band top and 1.02 eV below the conduction-band bottom.", "Counting from the valence-band top, the study from r²SCAN's energies, in the same gap, has (+1/0) at 0.55 eV; (0/−1) at 2.54 eV.", "At a charge of 0, with two unpaired electrons and 89% of the atoms' spin on one Ni, it has 1 S at 2.32 Å and 3 Se at 2.45 to 2.47 Å, where Mg had 1 S at 2.46 Å and 3 Se at 2.57 Å. At a charge of −1, with one unpaired electron and 97% of the atoms' spin on one Ni, it has 1 S at 2.27 Å and 3 Se at 2.47 Å, where Mg had 1 S at 2.46 Å and 3 Se at 2.57 Å. At a charge of +1, with three unpaired electrons and 67% of the atoms' spin on one Ni, it has 1 S at 2.27 Å and 3 Se at 2.40 Å, where Mg had 1 S at 2.46 Å and 3 Se at 2.57 Å.", "In HSE06 some of the charge is in a band at a charge of +4, so that state is left out.", "The level (+1/0) lies so near the valence-band top that the charge +1 may not be stable. HSE06 often makes so wide a gap too narrow, by a few tenths of an eV or, in the widest, by over 2 eV, so levels may lie further from one edge or both than is given, and one just inside the true gap may be missed."]}, "run_times": {"this_property": ["Our DFT code, r²SCAN single point (12 atoms, 36 k-points): 10 s on 4 vCPUs (AMD EPYC).", "Our DFT code, HSE06 single point (12 atoms, 3×3×3 k-mesh): 38 s on 16 vCPUs (AMD EPYC).", "Our DFT code, r²SCAN single point with band energies (12 atoms, 64 k-points, bands at 4 k-points): 14 s on 4 vCPUs (AMD EPYC).", "Our DFT code, r²SCAN DFPT Γ-point phonons, permittivity and Born charges with their ground state (12 atoms, 36 k-points, further k-points of its own for the field's response): 40 s on 16 vCPUs (AMD EPYC).", "pydefect, finite-size charge corrections, 40 runs: 2 to 4 s each on 4 vCPUs (AMD EPYC), summing to 1.9 min.", "Its runs, timed or not, include those on the perfect crystal, and the semilocal search for the defect's structures."]}}